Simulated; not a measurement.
{"material": "amorphous Al₅₇B₄₃ oxide", "family": "silicate glasses and oxynitrides", "design": {"base": "Al", "second": "B", "second_percent": 43, "third": null, "third_percent": 0, "fourth": null, "fourth_percent": 0, "nitrogen": 0}, "nominal_atomic_percent": {"Al": 22.8, "B": 17.2, "O": 60.0}, "method": "The learned potential PET-MAD-S 1.6 cooled 6 melts of about 100 atoms (starting temperature 3300 to 3700 K) at 90 to 100 K/ps, with its pressure corrected to DFT's, to 45% of their starting temperature, and then to 300 K in a few ps. r²SCAN+rVV10 then relaxed each glass's atoms and volume at 0 K. Springs kept the hot anions from pairing. So fast a quench leaves more disorder than a real glass has, and the composition may really crystallise or unmix. VASP then calculated the cells in r²SCAN+rVV10 at one k-point, without spin. A cell counts as relaxed if no force is over 0.15 eV/Å. A learned potential proposes how the ions follow a strain or a field, and directions in which it slides are pinned. That can leave one cell's modulus a fifth too high. The moduli are Voigt's averages, an upper bound. Neighbours are counted within 1.32 times the cation's usual distance to its three nearest anions, and their means are over the cations. The mean bond length averages each kind of bond's median. The formation energy is from the elements' crystals and molecules, whose runs had their own cutoff and k-meshes, with no correction. The electrons' responses are plain r²SCAN's. The spectrum is of independent electrons on a finer mesh, with the empty bands raised by HSE06's shift. Tauc's line is fitted where α is 30,000 to 200,000 per cm, and no gap is given where it ends well below the cells' lowest transitions. The index is at 633 nm, from ε∞ in a finite field, with that spectrum's dispersion.", "check_against_measurements": {"summary": "Against measurements on dense films and bulk glasses of oxides and oxynitrides, this method's mean error, and its root-mean-square error in a change, were: density 1% low and 5% (45 cases); Young's modulus 18% low and 21% (29 cases); index 1% high and 3% (34 cases); dielectric constant κ 3% low and 37% (76 cases); Tauc gap 13% low and 23% (31 cases, and 1 with no value). Over amorphous materials of all sorts, they were 1% high and 2% for 50 bond lengths, and 1% high and 13% for 53 coordination numbers. No formation energy or thermal conductivity was compared.", "properties": {"density": {"bar": "met", "least_change_taken_as_resolved": "12%"}, "Young's modulus": {"bar": "missed, with an error in a change of 21% (23% among films), against a bar of 11% and 64% for predicting no change", "least_change_taken_as_resolved": "26%"}, "refractive index": {"bar": "missed, with an error in a change of 4.1% among films, against a bar of 3.5% and 19% for predicting no change", "least_change_taken_as_resolved": "7%"}, "dielectric constant κ": {"bar": "missed, with an error in a change of 37% (45% among films), against a bar of 15% and 90% for predicting no change", "least_change_taken_as_resolved": "45%"}, "Tauc gap": {"bar": "missed, with an error in a change of 23%, against a bar of 9% and 39% for predicting no change", "least_change_taken_as_resolved": "26%"}, "mean bond length": {"bar": "missed, with an error in a change of 2.7% among films, against a bar of 2% and 22% for predicting no change", "least_change_taken_as_resolved": "4%"}, "mean coordination number": {"bar": "missed, with an error in a change of 13% (15% among films), against a bar of 10% and 69% for predicting no change", "least_change_taken_as_resolved": "17%"}}}, "density_g_per_cm3": {"mean": 2.64, "standard_error": 0.04, "cells": 6}, "youngs_modulus_gpa": {"mean": 101.423, "standard_error": 7.502, "cells": 5}, "refractive_index": {"mean": 1.597, "standard_error": 0.008, "cells": 4}, "static_dielectric_constant": {"mean": 6.354, "standard_error": 0.164, "cells": 4}, "tauc_gap_ev": {"mean": 6.61, "standard_error": 0.066, "cells": 4}, "mean_coordination": {"mean": 3.946, "standard_error": 0.043, "cells": 6}, "mean_bond_length_angstrom": {"mean": 1.669, "standard_error": 0.007, "cells": 6}, "formation_energy_ev_per_atom": {"mean": -2.905, "standard_error": 0.008, "cells": 6}, "reuss_lower_bound_on_youngs_modulus_gpa": 91.735, "neighbours": {"Al": {"O": {"number": 4.599, "median_distance_angstrom": 1.816}}, "B": {"O": {"number": 3.078, "median_distance_angstrom": 1.377}}, "O": {"Al": {"number": 1.75, "median_distance_angstrom": 1.816}, "B": {"number": 0.881, "median_distance_angstrom": 1.377}}}, "spectrum": {"note": "Near and below the gap it includes the defect states that so fast a quench leaves.", "photon_energy_ev": [5.6, 6.1, 6.6, 7.1, 7.6, 8.1, 8.6, 9.1, 9.6], "epsilon_2": [0.0, 0.004, 0.025, 0.086, 0.181, 0.376, 0.616, 0.951, 1.455]}, "notes_on_the_results": {"remarks": ["Cell 1 gave no elastic constants. They came out unstable, which this method's noise can cause.", "HSE06's highest filled and lowest empty levels at Γ, which may be a defect's, lie 6.17, 6.02, 5.93, 5.96 eV apart in the cells. It puts the six levels on each side of the gap 1.17 eV further apart, on average, than r²SCAN does.", "Tauc's line is fitted to the cells' mean r²SCAN spectrum of independent electrons, raised by that much, where α is 30,000 to 200,000 cm⁻¹. α first reaches 10,000 cm⁻¹ at 6.90 eV and 100,000 cm⁻¹ at 8.30 eV.", "The cells' own indices are 1.615, 1.604, 1.580, 1.588, and those cells' mean density is 2.662 g/cm³."]}, "run_times": ["melt and quench on the learned potential PET-MAD-S 1.6 (with VASP's single points, to correct its pressure), 6 runs (100 atoms): 3,861 to 6,778 s each on 4 vCPUs (AMD EPYC, Intel Xeon).", "r²SCAN+rVV10 relaxation in VASP, 6 runs (100 atoms): 198 to 690 s each on 16 vCPUs (AMD EPYC, Intel Xeon).", "r²SCAN response to a field in VASP, 4 runs (100 atoms): 452 to 855 s each on 16 vCPUs (AMD EPYC, Intel Xeon).", "r²SCAN+rVV10 force constants in VASP, 4 runs (100 atoms): 410 to 1,326 s each on 16 vCPUs (AMD EPYC, Intel Xeon).", "r²SCAN+rVV10 elastic constants in VASP, with no result: 760 s on 16 vCPUs (AMD EPYC).", "HSE06 levels in VASP, 4 runs (100 atoms): 92 to 147 s each on 16 vCPUs (AMD EPYC, Intel Xeon).", "r²SCAN optical spectrum in VASP, 4 runs (100 atoms): 295 to 477 s each on 16 vCPUs (AMD EPYC, Intel Xeon).", "r²SCAN+rVV10 elastic constants in VASP, 5 runs (100 atoms): 576 to 906 s each on 16 vCPUs (AMD EPYC, Intel Xeon)."]}